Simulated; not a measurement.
{"formula": "NdFeO3", "space_group": "Pnma", "property": "the band gap in LAK, TASK, mTASK or HLE17, semilocal stand-ins for a hybrid", "method": {"name": "a meta-GGA made for gaps, starting from the crystal as relaxed in r²SCAN+U (U = 2.5 eV on Fe)", "program": "VASP 6.6.1", "settings": {"functional": "TASK"}, "run_in": "TASK", "in_general": "Each meta-GGA is self-consistent on the ground state's structure and magnetic order, without spin–orbit coupling. Against measured gaps, our mean signed errors for s–p semiconductors and for insulators over 4.5 eV were: TASK +0.1 and −0.5 eV, mTASK +0.4 and +0.5, LAK −0.2 and −2.4, HLE17 −0.3 and −1.7, and r²SCAN −0.6 and −2.5. All were low for oxides with empty d shells, and TASK averaged −0.7 in oxides and fluorides. VASP gives the levels, and our own scripts find the band edges. Any check in GPAW calls Libxc through a wrapper of our own for LAK and HLE17, and makes some of its PAW files afresh.", "caveats": ["Our PAW files hold the 4f electrons of Nd in the core, as those of a trivalent ion, so its 4f moments and levels are left out unless a method treats that shell by name."]}, "structure": {"cell": {"a": 5.62, "b": 7.786, "c": 5.458}, "sites": [["Nd", "4c", 0.0526, 0.25, 0.4872], ["Fe", "4a", 0, 0, 0], ["O", "4c", 0.4758, 0.25, 0.5879], ["O", "8d", 0.2065, 0.5468, 0.7064]], "relaxed_in": "r²SCAN+U (U = 2.5 eV on Fe)", "starting_structure": "a measured one from the Crystallography Open Database"}, "values": {"band_gap_in_TASK_in_eV": 2.47, "excess_of_the_least_direct_gap_over_the_band_gap_in_TASK_in_eV": 0}, "notes_on_the_results": {"notes": ["Band gap in TASK, by VASP, on the structure and in the magnetic order that r²SCAN+U gave: 2.47 eV, direct, at the zone-boundary point k = (0, 0.5, 0.5). Here k is in the reciprocal axes of the conventional cell.", "Band gap in r²SCAN+U itself, by our DFT code in the ground state: 2.69 eV, direct, at the zone-boundary point k = (0, 0.5, 0.5).", "Moments within atomic spheres in TASK: Fe 3.97 μB (r²SCAN+U has 3.93)."]}, "run_times": {"this_calculation": ["VASP, TASK ground state and band-edge search, including its r²SCAN start (20 atoms, 36 k-points, spin-polarised): 56 min on 16 vCPUs (AMD EPYC)."]}}